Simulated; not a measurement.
{"formula": "Ba2GeSi", "space_group": "P2_1/m", "property": "Bader charges", "method": {"name": "r²SCAN, with Bader's analysis of the density", "program": "our DFT code", "known_error": "In our tests on over 100 crystals, our DFT code's and VASP's mean charges of an element differed by 0.01 e in the median, and by about 0.3 e at most, in perchlorates, where our DFT code's match a calculation with all the electrons."}, "notes": ["A Bader charge is not an oxidation state: in a salt it's usually smaller, and in an alloy it also counts how the atoms share the space.", "Our own script averages the atoms' charges, and gives any maximum of the density on a bond between two like atoms of a non-metal or metalloid to those atoms.", "Electrons between the atoms, as in an electride, count as an atom's unless the density has a maximum there."], "structure": {"cell": {"a": 6.542, "b": 4.232, "c": 9.707, "beta": 105.6}, "sites": [["Ba", "2e", 0.2049, 0.25, 0.4298], ["Ba", "2e", 0.7086, 0.25, 0.9323], ["Ge", "2e", 0.6569, 0.25, 0.2811], ["Si", "2e", 0.1614, 0.25, 0.7798]], "relaxed_in": "r²SCAN", "starting_structure": "a calculated one from the Alexandria database"}, "values": {"mean_charges_e": {"Ba": 1.13, "Ge": -1.17, "Si": -1.08}, "mean_basin_volumes_Å3": {"Ba": 31.1, "Ge": 34.0, "Si": 33.2}}, "ground_state": {"method": "r²SCAN", "program": "our DFT code", "energy_above_hull_meV_per_atom": 6, "magnetic_order": "none"}, "run_times": {"this_property": ["Our DFT code, r²SCAN single point with Bader charges (8 atoms, 336 k-points): 9 s on 16 vCPUs (AMD EPYC)."]}}